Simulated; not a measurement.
{"material": "VNi₃ on c-BN(001)", "family": "contacts to nitride semiconductors", "design": {"semiconductor": "c-BN", "face": "(001)", "contact": "VNi3"}, "name": "VNi₃ on c-BN(001)", "semiconductor": "c-BN", "semiconductor_face": "(001)", "contact": "VNi3", "contact_structure": "relaxed from COD 1537762", "contact_space_group": "I4/mmm", "spin": "none, so any magnetic order is left out", "terminating_element": null, "segregated_element": null, "method": "Periodic cells of alternating semiconductor and contact, each with two interfaces and its own orientation of the contact, which takes the strain. The learned potential PET-MAD chose each cell's endings and arrangement. Our DFT code then relaxed all but the semiconductor's middle in r²SCAN (PAW, 480 eV). A barrier joins r²SCAN's Fermi level to the bulk's HSE06 band edges through the electrostatic potential in that middle, with spin–orbit coupling in the valence edge. It and the interface energy are means of the cell's two interfaces. The interface energy is against the bulk semiconductor and the strained contact, whose strain energy is the learned potential's, at the chemical potentials given, which are in the middle of any range that is left free, and against the pure element for any added atoms. That with no reservoir has each cell at the potentials that favour it least, of those that the two crystals allow. A relaxation has settled once its forces are under 0.12 eV/Å and the next step promises under 0.03 eV, or once they are under 0.35 eV/Å and two steps have gained under 0.03 eV.", "check_against_measurements": {"summary": "This method failed its comparison with measurements on such contacts. Against published electron barriers of 13 contacts on GaN and AlN, it was 1.16 eV off (root mean square), though studies of n-type and p-type layers differ by more than that among themselves. Within one study, the difference between two contacts was 1.00 eV off, which is worse than the 0.42 eV of predicting none. AlGaN₂, BN, most compounds and interface energies are unchecked. That comparison came before the search was made to favour stoichiometric faces, and a rerun of most of its cases was still worse than predicting none. The calculated gaps of GaN and AlN are 3.15 and 5.61 eV, against a measured 3.43 (Liu et al., MRS Proceedings) and 6.02 (Physical Review B 82, 075208, 2010). So these values are this method's, and aren't known to be a real contact's.", "properties": {}}, "notes": ["every interface is clean and at 0 K; the search lets the outer 3 to 4 Å of each crystal mix, which for a reactive metal can take up most or all of the contact, as that may be only 11 Å thick", "the search is short and can miss the lowest arrangement, and the barriers have no image lowering or band bending", "the k-mesh is shifted to leave out the zone's centre, so states at a band's very edge aren't sampled; a negative barrier means that the Fermi level lies in the band, and its size is rough", "VASP supplied the band edges' small steps from the k-mesh to the true extrema, and the spin–orbit shift", "in choosing the cells, any more or less N than a stoichiometric face has was priced at whichever end of the semiconductor's range of chemical potentials favours it least"], "caution": "Some of these results are doubtful; see the notes after them.", "electron_barrier_eV": 3.84, "hole_barrier_eV": 1.94, "hse06_band_gap_eV": 5.78, "interface_energy_J_per_m2": 3.1, "interface_energy_with_no_reservoir_J_per_m2": 4.17, "values_are": "means over the cells", "cells_without_a_result": 0, "barrier_standard_error_eV": 0.27, "barrier_standard_error_is": "from these cells' scatter", "chemical_potentials_against_the_elements_eV": {"B": -1.32, "N": -1.32, "V": -0.45, "Ni": -0.15}, "cells": [{"contact_face": "(001)", "contact_strains_percent": [3.5, 3.5], "area_angstrom2": 26.1, "formula": "B36N40Ni26V10", "electron_barrier_eV": 4.11, "hole_barrier_eV": 1.67, "interface_energy_J_per_m2": 2.1, "k_mesh": [6, 6, 1], "largest_force_eV_per_angstrom": 0.211, "relaxation_settled": true, "thickest_mixed_layer_angstrom": 0.0, "contact_atoms": 36, "contact_atoms_over_3.6_angstrom_from_the_semiconductors": 20, "structure_from_the_learned_potential": {"lattice_angstrom": [[5.11, 0.0, 0.0], [0.0, 5.11, 0.0], [2.548, 2.551, 32.749]], "species": ["Ni", "Ni", "Ni", "Ni", "V", "V", "Ni", "Ni", "N", "N", "N", "N", "B", "B", "B", "B", "N", "N", "N", "N", "B", "B", "B", "B", "N", "N", "N", "N", "B", "B", "B", "B", "N", "N", "N", "N", "B", "B", "B", "B", "N", "N", "N", "N", "B", "B", "B", "B", "N", "N", "N", "N", "B", "B", "B", "B", "N", "N", "N", "N", "B", "B", "B", "B", "N", "N", "N", "N", "B", "B", "B", "B", "N", "N", "N", "N", "B", "B", "B", "B", "N", "N", "N", "N", "Ni", "Ni", "V", "V", "Ni", "Ni", "Ni", "Ni", "V", "Ni", "V", "Ni", "Ni", "Ni", "Ni", "Ni", "V", "Ni", "V", "Ni", "Ni", "Ni", "Ni", "Ni", "V", "Ni", "V", "Ni"], "cartesian_positions_angstrom": [[2.561, 2.555, -11.226], [0.006, 5.11, -11.226], [2.561, 5.107, -11.225], [0.006, 2.552, -11.225], [3.84, 3.832, -9.512], [1.285, 1.277, -9.512], [3.832, 1.276, -9.485], [1.277, 3.831, -9.485], [3.833, 2.568, -8.091], [3.832, 5.097, -8.089], [1.278, 0.013, -8.091], [1.278, 2.542, -8.089], [2.556, 5.11, -7.228], [5.111, 2.555, -7.228], [0.001, 5.111, -7.228], [2.556, 2.556, -7.228], [5.106, 3.832, -6.305], [0.003, 1.278, -6.305], [2.552, 1.277, -6.305], [2.557, 3.833, -6.305], [3.833, 1.278, -5.413], [1.278, 3.833, -5.413], [3.833, 3.833, -5.41], [1.278, 1.278, -5.41], [3.832, 2.555, -4.51], [1.277, 5.11, -4.509], [1.278, 2.555, -4.51], [3.833, 0.001, -4.51], [2.556, 2.555, -3.61], [2.556, 0.0, -3.611], [5.111, 2.555, -3.611], [5.111, 0.0, -3.61], [2.555, 3.832, -2.71], [2.555, 1.278, -2.71], [5.11, 3.832, -2.71], [5.11, 1.278, -2.71], [3.832, 1.278, -1.807], [3.832, 3.832, -1.807], [1.278, 1.278, -1.807], [1.278, 3.832, -1.807], [3.832, 2.555, -0.903], [3.832, 5.11, -0.903], [1.278, 2.555, -0.903], [1.278, 5.11, -0.903], [0.0, 0.0, 0.0], [0.0, 2.555, 0.0], [2.555, 0.0, 0.0], [2.555, 2.555, 0.0], [0.0, 1.278, 0.903], [0.0, 3.832, 0.903], [2.555, 1.278, 0.903], [2.555, 3.832, 0.903], [1.278, 3.832, 1.807], [1.278, 1.278, 1.807], [3.832, 3.832, 1.807], [3.832, 1.278, 1.807], [1.278, 5.11, 2.71], [1.278, 2.555, 2.71], [3.832, 5.11, 2.71], [3.832, 2.555, 2.71], [2.556, 2.556, 3.61], [2.556, 0.0, 3.61], [0.001, 2.556, 3.61], [0.001, 0.0, 3.611], [5.112, 3.832, 4.509], [2.556, 1.278, 4.508], [5.109, 1.278, 4.509], [2.554, 3.833, 4.509], [3.834, 3.833, 5.41], [1.279, 1.278, 5.41], [1.279, 3.833, 5.414], [3.834, 1.278, 5.414], [3.833, 2.559, 6.304], [1.278, 2.552, 6.305], [3.834, 5.107, 6.304], [1.279, 0.003, 6.304], [2.557, 0.001, 7.227], [2.556, 2.556, 7.228], [0.002, 2.555, 7.228], [5.112, 0.001, 7.227], [2.544, 1.277, 8.089], [5.098, 3.833, 8.089], [2.569, 3.834, 8.089], [0.014, 1.278, 8.09], [1.279, 3.832, 9.482], [3.834, 1.277, 9.483], [1.28, 1.275, 9.509], [3.834, 3.83, 9.509], [5.11, 2.552, 11.226], [2.555, 5.107, 11.226], [5.111, 5.106, 11.227], [2.556, 2.551, 11.227], [1.277, 3.83, 12.933], [1.278, 1.275, 12.937], [3.832, 1.275, 12.933], [3.833, 3.83, 12.937], [2.555, 2.55, 14.657], [5.11, 2.551, 14.657], [5.11, 5.106, 14.657], [2.555, 5.106, 14.657], [1.276, 1.274, 16.374], [1.278, 3.829, 16.375], [3.832, 3.829, 16.374], [3.833, 1.274, 16.375], [2.554, 5.105, 18.093], [5.109, 5.105, 18.094], [5.109, 2.55, 18.093], [2.554, 2.55, 18.094], [1.276, 3.829, 19.815], [1.278, 1.274, 19.812], [3.831, 1.274, 19.815], [3.833, 3.829, 19.812]]}, "structure_relaxed_in_r2scan": {"lattice_angstrom": [[5.11, 0.0, 0.0], [0.0, 5.11, 0.0], [2.555, 2.548, 32.728]], "species": ["Ni", "Ni", "Ni", "Ni", "V", "V", "Ni", "Ni", "N", "N", "N", "N", "B", "B", "B", "B", "N", "N", "N", "N", "B", "B", "B", "B", "N", "N", "N", "N", "B", "B", "B", "B", "N", "N", "N", "N", "B", "B", "B", "B", "N", "N", "N", "N", "B", "B", "B", "B", "N", "N", "N", "N", "B", "B", "B", "B", "N", "N", "N", "N", "B", "B", "B", "B", "N", "N", "N", "N", "B", "B", "B", "B", "N", "N", "N", "N", "B", "B", "B", "B", "N", "N", "N", "N", "Ni", "Ni", "V", "V", "Ni", "Ni", "Ni", "Ni", "V", "Ni", "V", "Ni", "Ni", "Ni", "Ni", "Ni", "V", "Ni", "V", "Ni", "Ni", "Ni", "Ni", "Ni", "V", "Ni", "V", "Ni"], "cartesian_positions_angstrom": [[2.554, 2.557, -11.248], [-0.001, 5.112, -11.248], [2.554, 5.112, -11.248], [-0.001, 2.556, -11.248], [3.832, 3.834, -9.519], [1.276, 1.279, -9.518], [3.83, 1.279, -9.476], [1.275, 3.834, -9.475], [3.83, 2.574, -8.092], [3.83, 5.095, -8.093], [1.276, 0.018, -8.091], [1.275, 2.54, -8.092], [2.554, 5.115, -7.223], [5.107, 2.553, -7.223], [-0.003, 5.106, -7.224], [2.553, 2.558, -7.224], [5.11, 3.83, -6.314], [0.0, 1.274, -6.315], [2.55, 1.283, -6.314], [2.556, 3.836, -6.314], [3.829, 1.28, -5.414], [1.277, 3.832, -5.412], [3.833, 3.834, -5.411], [1.276, 1.276, -5.411], [3.832, 2.556, -4.511], [1.276, 5.11, -4.514], [1.278, 2.554, -4.515], [3.831, 0.002, -4.511], [2.553, 2.554, -3.614], [2.552, 0.001, -3.614], [5.112, 2.556, -3.614], [5.111, -0.001, -3.614], [2.555, 3.832, -2.71], [2.555, 1.278, -2.71], [5.11, 3.832, -2.71], [5.11, 1.278, -2.71], [3.832, 1.278, -1.807], [3.832, 3.832, -1.807], [1.278, 1.278, -1.807], [1.278, 3.832, -1.807], [3.832, 2.555, -0.903], [3.832, 5.11, -0.903], [1.278, 2.555, -0.903], [1.278, 5.11, -0.903], [0.0, 0.0, 0.0], [0.0, 2.555, 0.0], [2.555, 0.0, 0.0], [2.555, 2.555, 0.0], [0.0, 1.278, 0.903], [0.0, 3.832, 0.903], [2.555, 1.278, 0.903], [2.555, 3.832, 0.903], [1.278, 3.832, 1.807], [1.278, 1.278, 1.807], [3.832, 3.832, 1.807], [3.832, 1.278, 1.807], [1.278, 5.11, 2.71], [1.278, 2.555, 2.71], [3.832, 5.11, 2.71], [3.832, 2.555, 2.71], [2.555, 2.556, 3.614], [2.555, -0.002, 3.614], [0.0, 2.554, 3.616], [0.0, -0.003, 3.616], [5.112, 3.83, 4.517], [2.554, 1.277, 4.514], [5.109, 1.275, 4.516], [2.555, 3.832, 4.515], [3.833, 3.828, 5.415], [1.277, 1.277, 5.417], [1.279, 3.833, 5.418], [3.832, 1.274, 5.418], [3.835, 2.554, 6.321], [1.28, 2.554, 6.322], [3.832, 5.102, 6.321], [1.277, -0.0, 6.322], [2.554, -0.0, 7.232], [2.558, 2.552, 7.231], [0.002, 2.553, 7.232], [5.11, -0.001, 7.232], [2.537, 1.276, 8.102], [5.091, 3.83, 8.1], [2.572, 3.83, 8.1], [0.016, 1.276, 8.102], [1.276, 3.83, 9.484], [3.831, 1.275, 9.485], [1.276, 1.275, 9.528], [3.831, 3.83, 9.527], [5.109, 2.552, 11.258], [2.554, 5.106, 11.258], [5.109, 5.106, 11.258], [2.554, 2.552, 11.258], [1.276, 3.829, 12.936], [1.277, 1.274, 12.949], [3.832, 1.274, 12.936], [3.832, 3.828, 12.95], [2.554, 2.551, 14.661], [5.109, 2.551, 14.661], [5.109, 5.106, 14.661], [2.554, 5.106, 14.661], [1.276, 1.273, 16.369], [1.277, 3.828, 16.369], [3.832, 3.828, 16.369], [3.832, 1.273, 16.369], [2.554, 5.105, 18.078], [5.109, 5.105, 18.078], [5.109, 2.55, 18.078], [2.554, 2.55, 18.078], [1.276, 3.828, 19.802], [1.277, 1.273, 19.789], [3.831, 1.273, 19.802], [3.832, 3.828, 19.789]]}}, {"contact_face": "(110)", "contact_strains_percent": [1.3, -2.4], "area_angstrom2": 52.2, "formula": "B63N64Ni48V18", "electron_barrier_eV": 3.57, "hole_barrier_eV": 2.21, "interface_energy_J_per_m2": 4.1, "rough_electron_barriers_at_the_semiconductors_upper_and_lower_faces_from_the_field_in_its_middle_eV": [3.49, 3.65], "k_mesh": [4, 4, 1], "largest_force_eV_per_angstrom": 0.327, "relaxation_settled": true, "thickest_mixed_layer_angstrom": 0.0, "contact_atoms": 66, "contact_atoms_over_3.6_angstrom_from_the_semiconductors": 42, "structure_from_the_learned_potential": {"lattice_angstrom": [[-5.11, 5.11, 0.0], [-2.555, -7.665, 0.0], [-1.595, 1.276, 28.448]], "species": ["V", "V", "Ni", "V", "Ni", "Ni", "Ni", "Ni", "Ni", "Ni", "Ni", "Ni", "Ni", "Ni", "V", "V", "Ni", "V", "B", "B", "B", "N", "N", "N", "N", "N", "N", "N", "N", "B", "B", "B", "B", "B", "B", "B", "B", "N", "N", "N", "N", "N", "N", "N", "N", "B", "B", "B", "B", "B", "B", "B", "B", "N", "N", "N", "N", "N", "N", "N", "N", "B", "B", "B", "B", "B", "B", "B", "B", "N", "N", "N", "N", "N", "N", "N", "N", "B", "B", "B", "B", "B", "B", "B", "B", "N", "N", "N", "N", "N", "N", "N", "N", "B", "B", "B", "B", "B", "B", "B", "B", "N", "N", "N", "N", "N", "N", "N", "N", "B", "B", "B", "B", "B", "B", "B", "B", "N", "N", "N", "N", "N", "N", "N", "N", "B", "B", "B", "B", "B", "B", "B", "B", "N", "N", "N", "N", "N", "N", "N", "N", "B", "B", "B", "B", "V", "Ni", "V", "V", "Ni", "Ni", "Ni", "Ni", "Ni", "Ni", "Ni", "Ni", "Ni", "Ni", "Ni", "V", "V", "V", "Ni", "Ni", "Ni", "Ni", "Ni", "Ni", "V", "V", "V", "Ni", "Ni", "Ni", "Ni", "Ni", "Ni", "Ni", "Ni", "Ni", "V", "V", "V", "Ni", "Ni", "Ni", "Ni", "Ni", "Ni", "Ni", "Ni", "Ni"], "cartesian_positions_angstrom": [[-6.02, 1.617, -10.498], [-1.734, 0.755, -10.49], [-4.278, 3.358, -10.446], [-5.131, -2.614, -10.369], [-2.615, -5.189, -10.354], [-3.437, -0.918, -10.363], [-3.892, 1.226, -9.354], [-1.286, -1.403, -9.278], [-5.59, -0.538, -9.211], [-3.017, -3.026, -9.134], [-7.286, -2.238, -9.106], [-4.744, -4.739, -9.098], [-5.984, 1.585, -8.134], [-1.833, 0.673, -8.153], [-4.419, 3.214, -8.002], [-2.64, -5.168, -7.885], [-5.05, -2.537, -7.707], [-4.107, -0.097, -7.353], [-2.666, -2.6, -7.181], [-2.589, -7.554, -7.144], [-4.989, -5.118, -7.116], [-2.633, -1.348, -6.362], [-5.067, 1.27, -6.345], [-2.573, -3.823, -6.31], [-5.112, 3.958, -6.324], [-2.548, 1.308, -6.301], [-5.115, -3.872, -6.302], [-2.549, -6.38, -6.268], [-5.099, -1.297, -6.264], [-1.318, -1.268, -5.483], [-6.369, 1.271, -5.461], [-3.828, 1.307, -5.424], [-3.826, -3.848, -5.391], [-6.369, -1.259, -5.414], [-6.388, -3.801, -5.412], [-3.835, -1.322, -5.383], [-1.279, 1.269, -5.387], [-1.274, -2.549, -4.548], [-1.301, -0.012, -4.517], [-6.376, 0.014, -4.514], [-3.825, -0.001, -4.504], [-3.845, 2.575, -4.513], [-3.833, -5.119, -4.494], [-6.379, -2.553, -4.503], [-3.843, -2.572, -4.485], [-2.55, -5.112, -3.605], [-2.549, -2.558, -3.612], [-2.562, -0.001, -3.599], [-5.116, -2.557, -3.595], [-5.104, 0.004, -3.605], [-5.12, 2.558, -3.616], [0.0, 0.001, -3.614], [-5.112, -5.106, -3.601], [-2.555, -3.832, -2.71], [-2.555, -1.278, -2.71], [-2.555, 1.278, -2.71], [-5.11, -1.278, -2.71], [-5.11, 1.278, -2.71], [-5.11, 3.832, -2.71], [-2.555, -6.387, -2.71], [-5.11, -3.832, -2.71], [-6.387, -1.278, -1.807], [-1.278, -3.832, -1.807], [-1.278, -1.278, -1.807], [-3.832, -3.832, -1.807], [-3.832, -1.278, -1.807], [-3.832, 1.278, -1.807], [-6.387, -3.832, -1.807], [-1.278, 1.278, -1.807], [-6.387, 0.0, -0.903], [-1.278, -2.555, -0.903], [-1.278, 0.0, -0.903], [-3.832, -2.555, -0.903], [-3.832, 0.0, -0.903], [-3.832, 2.555, -0.903], [-6.387, -2.555, -0.903], [-3.832, -5.11, -0.903], [-5.11, -2.555, 0.0], [-5.11, 0.0, 0.0], [-5.11, 2.555, 0.0], [-2.555, -5.11, 0.0], [-2.555, -2.555, 0.0], [-2.555, 0.0, 0.0], [-5.11, -5.11, 0.0], [0.0, 0.0, 0.0], [-5.11, -1.278, 0.903], [-5.11, 1.278, 0.903], [-5.11, 3.832, 0.903], [-2.555, -3.832, 0.903], [-2.555, -1.278, 0.903], [-2.555, 1.278, 0.903], [-5.11, -3.832, 0.903], [-2.555, -6.387, 0.903], [-3.832, -3.832, 1.807], [-3.832, -1.278, 1.807], [-3.832, 1.278, 1.807], [-6.387, -1.278, 1.807], [-1.278, -3.832, 1.807], [-1.278, -1.278, 1.807], [-1.278, 1.278, 1.807], [-6.387, -3.832, 1.807], [-3.832, -2.555, 2.71], [-3.832, 0.0, 2.71], [-3.832, 2.555, 2.71], [-6.387, 0.0, 2.71], [-1.278, -2.555, 2.71], [-1.278, 0.0, 2.71], [-3.832, -5.11, 2.71], [-6.387, -2.555, 2.71], [-2.555, -5.111, 3.611], [-2.558, -2.566, 3.609], [-2.555, -0.002, 3.6], [-5.108, -2.56, 3.606], [-5.11, -0.002, 3.594], [-5.108, 2.544, 3.6], [0.002, -0.0, 3.601], [-2.552, 2.552, 3.602], [-5.116, 1.264, 4.495], [-5.098, -1.276, 4.497], [-2.556, -1.286, 4.498], [-5.104, 3.831, 4.498], [-2.553, 1.283, 4.506], [-2.542, -6.39, 4.515], [-2.573, -3.84, 4.525], [-5.119, -3.843, 4.517], [-1.277, -1.301, 5.376], [-6.34, -1.25, 5.401], [-3.845, 1.268, 5.394], [-1.294, -3.837, 5.41], [-3.84, -6.371, 5.409], [-3.831, -1.278, 5.413], [-3.83, 3.81, 5.407], [-3.858, -3.848, 5.462], [-6.352, 0.014, 6.273], [-1.256, -0.032, 6.278], [-3.767, 0.007, 6.285], [-1.276, -2.554, 6.29], [-3.935, 2.551, 6.299], [-3.879, -2.534, 6.326], [-3.875, -5.14, 6.332], [-6.334, -2.56, 6.339], [-7.608, -2.402, 7.064], [-5.192, 2.427, 7.148], [-2.565, -0.059, 7.155], [-5.064, -2.496, 7.244], [-2.512, -5.426, 7.583], [-5.068, 0.292, 7.724], [-2.526, -2.358, 7.916], [-3.022, 2.123, 7.98], [-0.934, -0.591, 8.468], [-4.167, -3.91, 8.536], [-5.358, 2.372, 9.158], [-4.725, -1.755, 9.187], [-3.04, 0.002, 9.187], [-6.354, -3.49, 9.339], [-1.996, -4.299, 9.486], [-3.757, -6.069, 9.555], [-2.495, -2.136, 10.424], [-3.347, 2.063, 10.538], [-6.728, -1.367, 10.579], [-5.043, 0.32, 10.55], [-4.202, -3.878, 10.767], [-0.754, -0.521, 10.721], [-3.763, -6.029, 11.931], [-4.609, -1.76, 11.81], [-5.465, 2.453, 11.771], [-2.915, -0.059, 11.782], [-6.316, -3.485, 11.875], [-2.059, -4.329, 11.885], [-2.483, -2.191, 12.999], [-3.347, 2.052, 13.045], [-6.731, -1.345, 13.059], [-5.032, 0.354, 13.064], [-0.784, -0.506, 13.118], [-4.18, -3.89, 13.16], [-2.913, -0.068, 14.274], [-6.317, -3.475, 14.334], [-2.046, -4.337, 14.325], [-4.617, -1.764, 14.31], [-5.464, 2.475, 14.263], [-3.754, -6.033, 14.352], [-4.19, -3.9, 15.604], [-5.041, 0.348, 15.586], [-0.778, -0.494, 15.548], [-6.738, -1.352, 15.564], [-2.49, -2.201, 15.482], [-3.33, 2.063, 15.505], [-4.618, -1.774, 16.801], [-5.467, 2.487, 16.699], [-3.749, -6.03, 16.811], [-6.315, -3.477, 16.812], [-2.057, -4.334, 16.777], [-2.908, -0.074, 16.728]]}, "structure_relaxed_in_r2scan": {"lattice_angstrom": [[-5.11, 5.11, 0.0], [-2.555, -7.665, 0.0], [-1.635, 1.22, 28.445]], "species": ["V", "V", "Ni", "V", "Ni", "Ni", "Ni", "Ni", "Ni", "Ni", "Ni", "Ni", "Ni", "Ni", "V", "V", "Ni", "V", "B", "B", "B", "N", "N", "N", "N", "N", "N", "N", "N", "B", "B", "B", "B", "B", "B", "B", "B", "N", "N", "N", "N", "N", "N", "N", "N", "B", "B", "B", "B", "B", "B", "B", "B", "N", "N", "N", "N", "N", "N", "N", "N", "B", "B", "B", "B", "B", "B", "B", "B", "N", "N", "N", "N", "N", "N", "N", "N", "B", "B", "B", "B", "B", "B", "B", "B", "N", "N", "N", "N", "N", "N", "N", "N", "B", "B", "B", "B", "B", "B", "B", "B", "N", "N", "N", "N", "N", "N", "N", "N", "B", "B", "B", "B", "B", "B", "B", "B", "N", "N", "N", "N", "N", "N", "N", "N", "B", "B", "B", "B", "B", "B", "B", "B", "N", "N", "N", "N", "N", "N", "N", "N", "B", "B", "B", "B", "V", "Ni", "V", "V", "Ni", "Ni", "Ni", "Ni", "Ni", "Ni", "Ni", "Ni", "Ni", "Ni", "Ni", "V", "V", "V", "Ni", "Ni", "Ni", "Ni", "Ni", "Ni", "V", "V", "V", "Ni", "Ni", "Ni", "Ni", "Ni", "Ni", "Ni", "Ni", "Ni", "V", "V", "V", "Ni", "Ni", "Ni", "Ni", "Ni", "Ni", "Ni", "Ni", "Ni"], "cartesian_positions_angstrom": [[-5.99, 1.635, -10.521], [-1.697, 0.779, -10.493], [-4.235, 3.355, -10.478], [-5.097, -2.614, -10.371], [-2.595, -5.171, -10.393], [-3.411, -0.897, -10.395], [-3.864, 1.243, -9.358], [-1.25, -1.401, -9.294], [-5.574, -0.518, -9.217], [-2.992, -3.012, -9.123], [-7.271, -2.231, -9.127], [-4.694, -4.731, -9.085], [-5.924, 1.596, -8.148], [-1.836, 0.682, -8.181], [-4.391, 3.3, -7.992], [-2.543, -5.149, -7.876], [-5.074, -2.528, -7.733], [-4.1, -0.062, -7.308], [-2.634, -2.606, -7.181], [-2.597, -7.534, -7.146], [-4.984, -5.152, -7.13], [-2.632, -1.359, -6.355], [-5.071, 1.261, -6.329], [-2.572, -3.82, -6.31], [-5.131, 3.963, -6.326], [-2.55, 1.303, -6.311], [-5.14, -3.897, -6.345], [-2.555, -6.369, -6.27], [-5.092, -1.29, -6.278], [-1.323, -1.264, -5.483], [-6.374, 1.268, -5.458], [-3.829, 1.313, -5.412], [-3.83, -3.854, -5.423], [-6.369, -1.25, -5.434], [-6.411, -3.808, -5.424], [-3.836, -1.333, -5.38], [-1.281, 1.271, -5.396], [-1.273, -2.55, -4.547], [-1.294, -0.007, -4.518], [-6.376, 0.012, -4.519], [-3.825, 0.003, -4.5], [-3.848, 2.574, -4.511], [-3.841, -5.11, -4.503], [-6.384, -2.546, -4.515], [-3.846, -2.59, -4.491], [-2.55, -5.106, -3.615], [-2.548, -2.563, -3.618], [-2.56, 0.0, -3.61], [-5.121, -2.56, -3.602], [-5.107, 0.002, -3.613], [-5.122, 2.564, -3.618], [-0.005, -0.006, -3.615], [-5.119, -5.106, -3.607], [-2.555, -3.832, -2.71], [-2.555, -1.278, -2.71], [-2.555, 1.278, -2.71], [-5.11, -1.278, -2.71], [-5.11, 1.278, -2.71], [-5.11, 3.832, -2.71], [-2.555, -6.387, -2.71], [-5.11, -3.832, -2.71], [-6.387, -1.278, -1.807], [-1.278, -3.832, -1.807], [-1.278, -1.278, -1.807], [-3.832, -3.832, -1.807], [-3.832, -1.278, -1.807], [-3.832, 1.278, -1.807], [-6.387, -3.832, -1.807], [-1.278, 1.278, -1.807], [-6.387, 0.0, -0.903], [-1.278, -2.555, -0.903], [-1.278, 0.0, -0.903], [-3.832, -2.555, -0.903], [-3.832, 0.0, -0.903], [-3.832, 2.555, -0.903], [-6.387, -2.555, -0.903], [-3.832, -5.11, -0.903], [-5.11, -2.555, 0.0], [-5.11, 0.0, 0.0], [-5.11, 2.555, 0.0], [-2.555, -5.11, 0.0], [-2.555, -2.555, 0.0], [-2.555, 0.0, 0.0], [-5.11, -5.11, 0.0], [0.0, 0.0, 0.0], [-5.11, -1.278, 0.903], [-5.11, 1.278, 0.903], [-5.11, 3.832, 0.903], [-2.555, -3.832, 0.903], [-2.555, -1.278, 0.903], [-2.555, 1.278, 0.903], [-5.11, -3.832, 0.903], [-2.555, -6.387, 0.903], [-3.832, -3.832, 1.807], [-3.832, -1.278, 1.807], [-3.832, 1.278, 1.807], [-6.387, -1.278, 1.807], [-1.278, -3.832, 1.807], [-1.278, -1.278, 1.807], [-1.278, 1.278, 1.807], [-6.387, -3.832, 1.807], [-3.832, -2.555, 2.71], [-3.832, 0.0, 2.71], [-3.832, 2.555, 2.71], [-6.387, 0.0, 2.71], [-1.278, -2.555, 2.71], [-1.278, 0.0, 2.71], [-3.832, -5.11, 2.71], [-6.387, -2.555, 2.71], [-2.556, -5.105, 3.62], [-2.562, -2.555, 3.614], [-2.556, 0.002, 3.611], [-5.106, -2.556, 3.617], [-5.111, 0.004, 3.604], [-5.104, 2.545, 3.61], [-0.001, 0.002, 3.611], [-2.556, 2.556, 3.613], [-5.115, 1.267, 4.509], [-5.095, -1.267, 4.51], [-2.554, -1.276, 4.506], [-5.103, 3.834, 4.497], [-2.549, 1.292, 4.52], [-2.552, -6.383, 4.521], [-2.566, -3.828, 4.524], [-5.105, -3.841, 4.527], [-1.275, -1.31, 5.376], [-6.357, -1.24, 5.403], [-3.844, 1.286, 5.424], [-1.299, -3.839, 5.438], [-3.842, -6.349, 5.437], [-3.823, -1.253, 5.434], [-3.819, 3.816, 5.414], [-3.834, -3.83, 5.475], [-6.378, 0.009, 6.293], [-1.254, -0.025, 6.266], [-3.762, 0.032, 6.334], [-1.304, -2.545, 6.291], [-3.962, 2.575, 6.31], [-3.877, -2.51, 6.319], [-3.868, -5.103, 6.378], [-6.345, -2.55, 6.336], [-7.615, -2.546, 7.058], [-5.231, 2.542, 7.158], [-2.525, -0.148, 7.156], [-5.057, -2.473, 7.232], [-2.496, -5.571, 7.625], [-5.112, 0.147, 7.757], [-2.57, -2.345, 7.898], [-3.173, 1.991, 7.98], [-0.891, -0.606, 8.498], [-4.184, -4.066, 8.374], [-5.38, 2.33, 9.163], [-4.708, -1.871, 9.185], [-3.046, -0.095, 9.182], [-6.324, -3.601, 9.358], [-2.01, -4.341, 9.43], [-3.823, -6.132, 9.576], [-2.488, -2.182, 10.447], [-3.377, 1.982, 10.582], [-6.756, -1.419, 10.536], [-5.041, 0.248, 10.508], [-4.198, -3.944, 10.682], [-0.744, -0.584, 10.737], [-3.775, -6.072, 11.936], [-4.621, -1.82, 11.774], [-5.48, 2.406, 11.764], [-2.915, -0.113, 11.766], [-6.315, -3.533, 11.85], [-2.077, -4.379, 11.835], [-2.499, -2.242, 12.985], [-3.355, 2.015, 13.052], [-6.741, -1.392, 13.028], [-5.038, 0.303, 13.027], [-0.794, -0.553, 13.11], [-4.196, -3.939, 13.13], [-2.926, -0.109, 14.264], [-6.328, -3.514, 14.321], [-2.051, -4.384, 14.29], [-4.63, -1.809, 14.284], [-5.471, 2.428, 14.248], [-3.76, -6.077, 14.346], [-4.194, -3.942, 15.574], [-5.049, 0.309, 15.56], [-0.788, -0.538, 15.543], [-6.749, -1.395, 15.546], [-2.5, -2.242, 15.452], [-3.336, 2.021, 15.492], [-4.628, -1.811, 16.788], [-5.479, 2.447, 16.685], [-3.76, -6.071, 16.811], [-6.318, -3.517, 16.803], [-2.064, -4.373, 16.757], [-2.918, -0.113, 16.715]]}}], "notes_on_the_results": {"notes": ["in cell 1 the two interfaces together hold much more N than the semiconductor's formula gives, as the search could add and remove atoms; a real contact with less N to draw on could have another barrier", "the search could add or remove atoms at the chemical potentials given, as if from a reservoir, and the interface energy includes what that gained; had the two crystals been their only source, with pure elements left over, the same cells would give 4.17 J/m², or less if those elements reacted in turn"]}, "run_times": ["structure search with the learned potential PET-MAD, 2 runs (112 to 193 atoms): 582 to 1,482 s each on 16 vCPUs (AMD EPYC, Intel Xeon).", "r²SCAN relaxation in our DFT code, 2 runs (112 to 193 atoms): 197 to 289 s each on 16 vCPUs (AMD EPYC, Intel Xeon).", "r²SCAN single point in our DFT code (112 atoms): 853 s on 16 vCPUs (Intel Xeon).", "r²SCAN single point in our DFT code (193 atoms): 152 s on 16 vCPUs (AMD EPYC)."]}